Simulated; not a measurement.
{"step": "cyclo[CH2CH2CH2CH2CH2]* → cyclo[CH2CH2CH2CH2CH]* + H*", "face": "Ni₂Al₃(10-11)", "about": "Part of a network of reactions for the thermal atomic layer deposition of Ni2Al3 on itself. The slab was cut from the crystal at rev-vdW-DF2's lattice (a = 4.023, c = 4.895 Å), and is 8.5 Å thick, with its lowest 56% of atoms held and Al outermost. In rev-vdW-DF2 it had the lowest surface energy of 27 endings of 9 low-index faces that aren't polar, each in its smallest cell, at chemical potentials midway between those of the film's equilibria with its two neighbouring solids. In rev-vdW-DF2's tests of this slab with Cl, CO and an adatom, a finer k-mesh than the energies' moved an energy of adsorption by up to 0.01 eV (0.9%), a wider cell (where the site was the same) by 0.01 eV (0.9%), and more held layers by 0.04 eV (2.9%), where the percentages are of those energies' mean size.", "method": "Plane-wave PAW DFT in our DFT code. rev-vdW-DF2 made the structures and vibrations, from starts that learned potentials proposed, and r²SCAN+rVV10, optB88-vdW and RPBE are single points on those structures. optB88-vdW is close kin to rev-vdW-DF2, so their agreement shows little, and RPBE has no dispersion, so it binds large fragments too weakly. A star marks what is adsorbed. Each fragment is alone in its cell on a clean face, where a film that grows is crowded and rough. Energies are electronic, with no zero-point energy unless they say so. The slab is Al60Ni30, with its lowest 50 atoms held, in a cell of 1.21 nm² by 27.5 Å, with a dipole correction. Its k-mesh is 2×2 shifted for structures and 3×3 for energies, which are extrapolated from a Gaussian smearing of 0.2 eV. Each energy had a search for lower electronic states. rev-vdW-DF2's also tested for a magnet, and the other methods have spin only where it found one. Wavenumbers are with the slab held still, so by the reduced mass the stretch of a bond to one of its atoms is too low, by up to about half where that atom is much the lighter. Reactants and products are each at their lowest found, and apart, from runs that aren't among those timed here. Free molecules and solids were relaxed in rev-vdW-DF2 too, in cells and meshes of their own, and each method has one cutoff for them and the slab. Atoms count as bonded within 1.22 times the sum of their covalent radii plus 0.1 Å, and hollows of different stacking aren't told apart.", "search": "The learned potential PET-MAD began 18 scans and 40 guesses with the bonds half made, and refined the lowest, which it also tried at 24 other places. Another learned potential climbed from 32 copies of the lowest tops. DFT tried 4 of the lowest paths, and a lower one may exist. Moves between sites and conformers are taken to be faster than the step. One calculator jumped between all these structures, which is the likely cause of any warning on its trajectory's energy.", "known_errors": ["Against 15 barriers of small molecules on Ru, Rh, Ir and NiAl, derived from measurements (three are those of functionals that match molecular beams, one of them RPBE), the mean absolute error was 0.41 eV (46% of the mean size) in rev-vdW-DF2, 0.50 (55%) in r²SCAN+rVV10, 0.35 (39%) in optB88-vdW and 0.16 (18%) in RPBE. On average rev-vdW-DF2 put the 7 from the gas 0.56 eV (77%) too low, the 5 splittings on the surface 0.29 eV (31%) too low and the 3 recombinations 0.28 eV (22%) too high. In rev-vdW-DF2, 29 differences between them of over 0.2 eV (0.87 on average) were 58% off, and 86% had the right sign. So rev-vdW-DF2 missed our pass mark (0.2 eV and 25%, with differences under 50% off and 85% right in sign). RPBE met it. Trends between faces are barely tested. No measured case had a halogen, a precursor or a large ligand, or was on Mo or a silicide.", "A random 162 steps were searched again on PET-MAD alone, about three times as hard and from another seed. In rev-vdW-DF2 its top was over 0.1 eV lower (about 14% of a typical barrier) in 24, and that much higher in 11. Only 10 of the lower ones were converged saddles that lead to the products, and those were at most 0.5 eV lower.", "As a test of the program alone, VASP made r²SCAN+rVV10 single points on the same structures for 1099 steps of smaller fragments without spin. Its barriers differed from our DFT code's by a mean 0.004 eV (0.6% of their mean size), and by at most 0.03."], "outcome": "The top is a saddle that was converged on DFT's forces, with a negative curvature along its mode. DFT relaxations from its two sides gave the structures before and after it. Those could stop at 0.05 eV/Å, so either may be a shelf and no true minimum.", "top_above_the_reactants_eV": {"rev-vdW-DF2": 0.96, "r²SCAN+rVV10": 1.0, "optB88-vdW": 1.02, "RPBE": 1.11, "range": "0.15 eV, 15% of their mean size (0.06 eV without RPBE)"}, "top_above_the_free_molecule_eV": {"rev-vdW-DF2": 0.54, "r²SCAN+rVV10": 0.59, "optB88-vdW": 0.52, "RPBE": 1.28, "range": "0.76 eV, 104% of their mean size (0.07 eV without RPBE)", "signs": "agree"}, "reaction_energy_eV": {"rev-vdW-DF2": -0.48, "r²SCAN+rVV10": -0.54, "optB88-vdW": -0.52, "RPBE": -0.24, "range": "0.30 eV, 67% of their mean size (0.06 eV without RPBE)", "signs": "agree"}, "rates": {"about": "By transition-state theory, at kT/h over the highest in free energy of the top and the two sides, with no tunnelling, diffusion or count of equivalent paths. Where two fragments meet, a constant is per site, and is to be multiplied by both coverages. The adsorbate's atoms vibrate harmonically on a rigid slab, with imaginary modes and those under 50 cm⁻¹ raised to that, which understates the entropy of what is loosely bound.", "°C": [200, 300, 400], "forward": {"rev-vdW-DF2_zero_point_change_to_the_top_eV": -0.17, "rev-vdW-DF2_prefactor_over_the_top_at_300_°C_per_s": "2.4e+11", "log10_rate_constant_per_s": {"rev-vdW-DF2": [2.9, 4.4, 5.5], "r²SCAN+rVV10": [2.5, 4.1, 5.2], "optB88-vdW": [2.3, 3.9, 5.0], "RPBE": [1.3, 3.1, 4.3], "range": [1.6, 1.3, 1.2], "range_without_RPBE": [0.6, 0.5, 0.5]}}, "backward": {"rev-vdW-DF2_zero_point_change_to_the_top_eV": 0.0, "rev-vdW-DF2_prefactor_over_the_top_at_300_°C_per_s": "7.5e+12", "log10_rate_constant_per_s": {"rev-vdW-DF2": [-2.4, 0.3, 2.2], "r²SCAN+rVV10": [-3.5, -0.7, 1.4], "optB88-vdW": [-3.5, -0.6, 1.4], "RPBE": [-1.5, 1.0, 2.8], "range": [2.0, 1.7, 1.4], "range_without_RPBE": [1.1, 1.0, 0.8]}}, "from_the_gas": {"about": "Of an ideal gas that is trapped at every collision, and then either leaves or takes this step, on 15 sites a nm².", "collisions_per_site_and_s_at_10_Pa": [9600.0, 8800.0, 8100.0], "log10_chance_per_collision": {"rev-vdW-DF2": [-8.5, -7.6, -7.0], "r²SCAN+rVV10": [-9.0, -8.0, -7.3], "optB88-vdW": [-8.3, -7.4, -6.8], "RPBE": [-16.3, -14.0, -12.4], "range": [8.0, 6.6, 5.6], "range_without_RPBE": [0.7, 0.6, 0.5]}}}, "in_rev-vdW-DF2": {"apart": {"cyclo[CH2CH2CH2CH2CH2]*": "no bond to the slab", "cyclo[CH2CH2CH2CH2CH]*": "C to 1 Al", "H*": "H to 1 Al"}, "along_the_path": {"before": {"eV_against_the_top_on_the_structures_mesh": -1.02, "parting_C1–H2_Å": 1.12, "bonded": "no bond to the slab"}, "top": {"eV_against_the_top_on_the_structures_mesh": 0.0, "parting_C1–H2_Å": 1.5, "bonded": "C to 1 Al; H to 2 Al"}, "after": {"eV_against_the_top_on_the_structures_mesh": -1.2, "parting_C1–H2_Å": 3.1, "bonded": "C to 1 Al; H to 1 Al"}}, "at_the_top": {"bonds_to_the_slab_Å": {"C1–Al(s)": [2.22], "H2–Al(s)": [1.91, 1.91]}, "own_bonds_Å": {"C1–C4": 1.55, "C4–C7": 1.54, "C7–C10": 1.53, "C1–C13": 1.54, "C10–C13": 1.54}, "bader_charge_e": -0.81, "bader_charges_e": {"C1": -0.42, "C4": 0.03, "C7": 0.04, "C10": 0.04, "C13": 0.03}, "work_function_eV": {"clean": 3.87, "with_it": 3.72}, "largest_move_of_a_slab_atom_Å": 0.4, "wavenumbers_cm-1": "1184i 27 40 74 109 162 167 266 380 541 625 807 842 857 866 880 892 935 977 998 1012 1050 1127 1146 1169 1206 1222 1228 1265 1284 1289 1299 1415 1420 1436 1448 2775 2855 2889 2929 2936 2958 2964 2988 2998", "structure_Å": "C1 0.00 0.00 2.41; H2 -0.32 1.13 1.48; H3 0.19 -1.09 2.31; C4 -1.26 0.22 3.28; H5 -1.60 -0.74 3.71; H6 -2.11 0.63 2.69; C7 -0.81 1.20 4.38; H8 -0.90 2.23 4.01; H9 -1.41 1.12 5.30; C10 0.67 0.87 4.58; H11 1.23 1.65 5.12; H12 0.78 -0.07 5.16; C13 1.18 0.66 3.14; H14 1.41 1.65 2.69; H15 2.10 0.05 3.09; Al(s) -0.05 -0.27 0.21; Al(s) -0.71 2.48 0.19"}}, "notes": ["In RPBE the reactant lies above the free molecule at this structure, so that method's rates here mean little.", "No barrier was sought between the gas and its adsorbed state."], "run_times": ["a search for a fragment's poses with the learned potential PET-MAD (105 atoms): 975 s on 16 vCPUs (AMD EPYC).", "a search for a step's saddles with the learned potential PET-MAD (105 atoms): 843 s on 16 vCPUs (Intel Xeon).", "rev-vdW-DF2 search for a saddle and its ends in our DFT code, with the learned potential PET-MAD choosing the steps, 2 runs (105 atoms): 1,093 to 1,535 s each on 16 vCPUs (Intel Xeon).", "rev-vdW-DF2 relaxation of a slab in our DFT code (90 atoms): 31 s on 16 vCPUs (AMD EPYC).", "rev-vdW-DF2 single point on a slab in our DFT code, with a search for lower electronic states, 3 runs (90 to 105 atoms): 22 to 587 s each on 16 vCPUs (AMD EPYC, Intel Xeon).", "r²SCAN+rVV10 single point on a slab in our DFT code, with a search for lower electronic states, 2 runs (90 to 105 atoms): 209 s each on 16 vCPUs (Intel Xeon).", "optB88-vdW single point on a slab in our DFT code, with a search for lower electronic states, 2 runs (90 to 105 atoms): 68 to 123 s each on 16 vCPUs (AMD EPYC, Intel Xeon).", "RPBE single point on a slab in our DFT code, with a search for lower electronic states, 2 runs (90 to 105 atoms): 39 to 205 s each on 16 vCPUs (Intel Xeon).", "searches for saddles and their ends with a learned potential, and not DFT (105 atoms): 36 s on one shared H100.", "rev-vdW-DF2 force constants of an adsorbate by finite differences in our DFT code, 3 runs (105 atoms): 435 to 667 s each on 16 vCPUs (AMD EPYC, Intel Xeon)."]}